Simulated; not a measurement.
{"material": "amorphous Si₆₃Mg₃₇ oxide", "family": "silicate glasses and oxynitrides", "design": {"base": "Si", "second": "Mg", "second_percent": 37, "third": null, "third_percent": 0, "fourth": null, "fourth_percent": 0, "nitrogen": 0}, "nominal_atomic_percent": {"Mg": 14.07, "O": 61.98, "Si": 23.95}, "method": "One cell of this glass, which learned potentials quenched from the melt and DFT then relaxed. One cell's values scatter about the glass's. Springs kept the hot anions from pairing. So fast a quench leaves more disorder than a real glass has, and the composition may really crystallise or unmix. VASP then calculated the cells in r²SCAN+rVV10 at one k-point, without spin. A cell counts as relaxed if no force is over 0.15 eV/Å. A learned potential proposes how the ions follow a strain or a field, and directions in which it slides are pinned. That can leave one cell's modulus a fifth too high. The moduli are Voigt's averages, an upper bound. Neighbours are counted within 1.32 times the cation's usual distance to its three nearest anions, and their means are over the cations. The mean bond length averages each kind of bond's median. The formation energy is from the elements' crystals and molecules, whose runs had their own cutoff and k-meshes, with no correction. The electrons' responses are plain r²SCAN's. The spectrum is of independent electrons on a finer mesh, with the empty bands raised by HSE06's shift. Tauc's line is fitted where α is 30,000 to 200,000 per cm, and no gap is given where it ends well below the cells' lowest transitions. The index is at 633 nm, from ε∞ in a finite field, with that spectrum's dispersion.", "check_against_measurements": {"summary": "Against measurements on dense films and bulk glasses of oxides and oxynitrides, this method's mean error, and its root-mean-square error in a change, were: density 1% low and 5% (45 cases); Young's modulus 18% low and 21% (29 cases); index 1% high and 3% (34 cases); dielectric constant κ 3% low and 37% (76 cases); Tauc gap 13% low and 23% (31 cases, and 1 with no value). Over amorphous materials of all sorts, they were 1% high and 2% for 50 bond lengths, and 1% high and 13% for 53 coordination numbers. No formation energy or thermal conductivity was compared.", "properties": {"density": {"bar": "met", "least_change_taken_as_resolved": "12%"}, "Young's modulus": {"bar": "missed, with an error in a change of 21% (23% among films), against a bar of 11% and 64% for predicting no change", "least_change_taken_as_resolved": "26%"}, "refractive index": {"bar": "missed, with an error in a change of 4.1% among films, against a bar of 3.5% and 19% for predicting no change", "least_change_taken_as_resolved": "7%"}, "dielectric constant κ": {"bar": "missed, with an error in a change of 37% (45% among films), against a bar of 15% and 90% for predicting no change", "least_change_taken_as_resolved": "45%"}, "Tauc gap": {"bar": "missed, with an error in a change of 23%, against a bar of 9% and 39% for predicting no change", "least_change_taken_as_resolved": "26%"}, "mean bond length": {"bar": "missed, with an error in a change of 2.7% among films, against a bar of 2% and 22% for predicting no change", "least_change_taken_as_resolved": "4%"}, "mean coordination number": {"bar": "missed, with an error in a change of 13% (15% among films), against a bar of 10% and 69% for predicting no change", "least_change_taken_as_resolved": "17%"}}}, "atoms_in_the_cell": {"Mg": 14, "O": 62, "Si": 24}, "density_g_per_cm3": 2.59, "youngs_modulus_gpa": 84.715, "mean_coordination": 4.263, "mean_bond_length_angstrom": 1.797, "formation_energy_ev_per_atom": -2.985, "static_dielectric_constant": 5.937, "refractive_index": 1.549, "tauc_gap_ev": 6.164, "bulk_modulus_gpa": 55.331, "shear_modulus_gpa": 34.027, "electronic_dielectric_constant": 2.368, "hse06_gap_between_levels_at_gamma_ev": 5.661, "failures": [], "structure_from_the_learned_potential": {"cubic_cell_side_angstrom": 10.892, "positions_angstrom": {"Mg": [[4.187, 2.25, 4.597], [5.256, 4.72, 4.597], [2.147, 6.369, 4.161], [7.936, 2.59, 7.956], [5.971, 0.649, 0.708], [6.058, 0.805, 6.73], [0.723, 1.28, 1.022], [8.996, 10.889, 6.767], [8.299, 5.533, 6.611], [6.191, 9.482, 8.658], [10.272, 7.694, 6.262], [2.463, 2.918, 6.821], [2.047, 3.886, 9.59], [6.075, 3.208, 2.224]], "O": [[3.266, 8.656, 4.236], [8.733, 0.897, 8.467], [5.572, 5.196, 7.763], [4.319, 0.707, 5.704], [8.602, 7.863, 2.274], [0.476, 7.954, 9.356], [5.903, 5.411, 10.351], [6.291, 5.125, 2.079], [4.079, 3.669, 3.111], [6.033, 7.636, 8.754], [4.777, 10.457, 7.843], [10.378, 5.056, 9.331], [7.289, 2.112, 1.203], [10.85, 7.385, 1.006], [0.321, 3.819, 3.741], [2.351, 8.434, 0.266], [6.14, 2.582, 4.071], [1.115, 7.671, 5.261], [1.903, 10.72, 1.409], [9.388, 9.608, 9.875], [10.188, 9.28, 7.368], [9.657, 5.584, 2.73], [8.749, 5.986, 0.328], [8.411, 3.524, 10.159], [7.094, 4.482, 5.475], [2.146, 2.294, 4.897], [5.983, 2.523, 7.914], [9.804, 3.243, 1.499], [4.106, 6.29, 4.584], [5.427, 8.113, 3.08], [5.647, 8.197, 5.627], [2.459, 9.736, 6.433], [1.84, 6.001, 10.628], [9.387, 1.116, 0.085], [2.563, 1.051, 7.754], [6.275, 7.615, 0.754], [9.942, 0.31, 5.238], [1.047, 9.99, 4.088], [0.16, 1.327, 3.102], [3.19, 10.752, 10.033], [9.24, 3.783, 7.332], [7.239, 9.892, 6.852], [3.087, 4.076, 0.597], [1.092, 3.898, 7.737], [2.015, 2.449, 2.19], [4.554, 9.775, 1.063], [4.627, 1.979, 1.286], [10.344, 5.895, 6.775], [4.312, 3.61, 6.066], [7.002, 10.731, 10.111], [8.666, 3.244, 3.838], [1.894, 5.783, 2.404], [6.958, 9.893, 1.926], [0.762, 10.596, 9.145], [7.887, 5.718, 8.727], [7.705, 9.308, 4.352], [4.132, 6.397, 1.154], [1.515, 1.992, 10.136], [9.568, 10.225, 2.751], [3.578, 3.561, 8.492], [7.689, 1.81, 6.033], [8.231, 7.457, 6.084]], "Si": [[8.675, 2.524, 0.558], [10.563, 4.614, 7.708], [2.933, 9.933, 0.539], [10.669, 9.347, 8.882], [5.716, 6.07, 0.935], [1.213, 2.471, 3.636], [3.55, 10.848, 6.913], [1.111, 7.477, 10.759], [5.726, 8.8, 1.677], [8.866, 5.095, 9.886], [3.49, 2.99, 1.768], [8.584, 0.125, 9.865], [8.24, 9.327, 2.844], [1.921, 9.063, 5.057], [4.909, 3.701, 7.622], [9.789, 3.996, 2.981], [6.246, 6.107, 8.919], [10.585, 10.855, 3.883], [4.63, 7.8, 4.44], [9.487, 6.717, 1.578], [2.014, 0.715, 9.287], [2.737, 5.623, 1.096], [7.211, 8.657, 5.772], [7.464, 2.981, 4.936]]}}, "structure_relaxed_by_dft": {"cubic_cell_side_angstrom": 10.876, "positions_angstrom": {"Mg": [[4.182, 2.224, 4.581], [5.237, 4.708, 4.61], [2.128, 6.311, 4.168], [7.931, 2.583, 7.949], [5.965, 0.653, 0.727], [6.048, 0.784, 6.731], [0.723, 1.285, 1.013], [8.977, 0.019, 6.741], [8.298, 5.516, 6.581], [6.18, 9.468, 8.671], [10.262, 7.681, 6.249], [2.459, 2.904, 6.808], [2.051, 3.881, 9.577], [6.067, 3.209, 2.228]], "O": [[3.284, 8.684, 4.23], [8.721, 0.893, 8.46], [5.559, 5.179, 7.736], [4.314, 0.683, 5.691], [8.577, 7.862, 2.279], [0.478, 7.939, 9.322], [5.891, 5.398, 10.323], [6.292, 5.121, 2.067], [4.075, 3.672, 3.11], [6.014, 7.623, 8.719], [4.763, 10.422, 7.84], [10.36, 5.054, 9.314], [7.278, 2.112, 1.214], [10.822, 7.377, 0.995], [0.317, 3.828, 3.753], [2.339, 8.426, 0.271], [6.127, 2.551, 4.064], [1.119, 7.649, 5.235], [1.914, 10.725, 1.424], [9.369, 9.58, 9.858], [10.167, 9.277, 7.338], [9.634, 5.592, 2.741], [8.718, 5.972, 0.333], [8.396, 3.513, 10.138], [7.076, 4.455, 5.473], [2.146, 2.291, 4.884], [5.983, 2.506, 7.899], [9.787, 3.261, 1.495], [4.085, 6.281, 4.586], [5.429, 8.078, 3.07], [5.64, 8.182, 5.62], [2.437, 9.711, 6.431], [1.839, 5.993, 10.601], [9.378, 1.114, 0.092], [2.56, 1.046, 7.74], [6.279, 7.612, 0.736], [9.961, 0.366, 5.241], [1.041, 9.975, 4.076], [0.163, 1.336, 3.079], [3.185, 10.737, 10.02], [9.228, 3.774, 7.313], [7.23, 9.873, 6.865], [3.105, 4.077, 0.585], [1.098, 3.883, 7.731], [1.998, 2.479, 2.173], [4.546, 9.758, 1.066], [4.613, 1.963, 1.296], [10.346, 5.882, 6.75], [4.303, 3.585, 6.057], [6.99, 10.716, 10.113], [8.651, 3.235, 3.834], [1.891, 5.77, 2.395], [6.938, 9.889, 1.939], [0.753, 10.585, 9.136], [7.873, 5.709, 8.704], [7.701, 9.317, 4.368], [4.132, 6.402, 1.141], [1.514, 1.998, 10.125], [9.549, 10.224, 2.757], [3.575, 3.537, 8.485], [7.682, 1.781, 6.027], [8.224, 7.436, 6.071]], "Si": [[8.661, 2.523, 0.561], [10.555, 4.605, 7.694], [2.929, 9.921, 0.547], [10.649, 9.333, 8.855], [5.715, 6.067, 0.921], [1.21, 2.48, 3.624], [3.539, 10.816, 6.905], [1.105, 7.468, 10.732], [5.718, 8.783, 1.674], [8.846, 5.09, 9.869], [3.485, 2.993, 1.763], [8.574, 0.12, 9.859], [8.222, 9.326, 2.853], [1.92, 9.047, 5.04], [4.903, 3.681, 7.614], [9.768, 4.003, 2.983], [6.234, 6.093, 8.888], [10.573, 10.858, 3.878], [4.621, 7.79, 4.431], [9.461, 6.716, 1.576], [2.01, 0.717, 9.274], [2.738, 5.62, 1.085], [7.202, 8.642, 5.778], [7.45, 2.953, 4.929]]}}, "run_times": ["melt and quench on the learned potential PET-MAD-S 1.6 (with VASP's single points, to correct its pressure), 6 runs (100 atoms): 4,714 to 4,876 s each on 4 vCPUs (AMD EPYC).", "r²SCAN+rVV10 relaxation in VASP, 6 runs (100 atoms): 342 to 1,594 s each on 16 vCPUs (AMD EPYC).", "r²SCAN response to a field in VASP, 4 runs (100 atoms): 866 to 1,294 s each on 16 vCPUs (AMD EPYC).", "r²SCAN response to a field in VASP (again, by damped steps, as the Born charges had missed their sum rule), 2 runs (100 atoms): 1,289 to 2,583 s each on 16 vCPUs (AMD EPYC).", "r²SCAN+rVV10 force constants in VASP, 4 runs (100 atoms): 325 to 578 s each on 16 vCPUs (AMD EPYC, Intel Xeon).", "r²SCAN+rVV10 elastic constants in VASP, 5 runs (100 atoms): 575 to 1,010 s each on 16 vCPUs (AMD EPYC).", "HSE06 levels in VASP, 4 runs (100 atoms): 136 to 214 s each on 16 vCPUs (AMD EPYC).", "r²SCAN optical spectrum in VASP, 4 runs (100 atoms): 368 to 657 s each on 16 vCPUs (AMD EPYC, Intel Xeon).", "r²SCAN+rVV10 elastic constants in VASP, with no result: 837 s on 16 vCPUs (AMD EPYC)."]}